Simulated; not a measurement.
{"formula": "CaIrSi", "space_group": "P4/nmm", "property": "plasma frequency and Fermi velocity", "method": {"name": "r²SCAN", "program": "The DFT code and BoltzTraP2 26.3.1", "known_error": "In our tests on 28 metals, its plasma frequencies missed the measured ones by 13% in the median and were mostly too high, most of all in the magnets Fe and FeSn, at 1.7 and 2.6 times the measured."}, "notes": ["BoltzTraP2 interpolated the bands from 175 irreducible k-points. The sums over the Fermi surface are at 300 K, without spin–orbit coupling. The plasma frequency is Drude's, unscreened. All electrons are taken to have one mean free path λ, which isn't calculated. Correlations that make electrons heavier are left out."], "values": {"plasma_frequency_eV": 3.83, "rms_fermi_velocity_1e5_m_per_s": 4.92, "resistivity_times_mean_free_path_1e-16_ohm_m2": 17.2, "lowest_plasma_frequency_eV": 3.81, "highest_plasma_frequency_eV": 3.85, "resistivity_times_mean_free_path_along_best_axis_1e-16_ohm_m2": 16.7, "resistivity_times_mean_free_path_along_worst_axis_1e-16_ohm_m2": 18.3}, "structure": {"origin_choice": 2, "cell": {"a": 4.11, "c": 6.986}, "sites": [["Ca", "2c", 0.25, 0.25, 0.3305], ["Ir", "2a", 0.75, 0.25, 0], ["Si", "2c", 0.25, 0.25, 0.8161]], "relaxed_in": "r²SCAN", "starting_structure": "a calculated one from the Alexandria database"}, "ground_state": {"method": "r²SCAN", "program": "dft", "energy_above_hull_meV_per_atom": 34, "magnetic_order": "none"}, "notes_on_the_results": {"notes": ["The plasma frequency is 3.85 eV in the ab plane and 3.81 along c, with a root mean square of 3.83. On their own k-mesh, these sums have 0.46 states per eV and atom at the Fermi level.", "The resistivity times λ is 16.7 × 10⁻¹⁶ Ω m² in the ab plane and 18.3 along c, with a harmonic mean of 17.2."]}, "run_times": {"this_property": ["r²SCAN single point with band energies, 2 runs (6 atoms, 384 k-points): 11 s (bands at 75 k-points) and 11 s (bands at 175 k-points) on 4 vCPUs (AMD EPYC).", "r²SCAN single point with band energies (6 atoms, 384 k-points, bands at 320 k-points): 7 s on 16 vCPUs (AMD EPYC).", "BoltzTraP2, band interpolation and Boltzmann transport, 2 runs (6 atoms, 2 bands): 3 s (75 irreducible k-points) and 3 s (175 irreducible k-points) on 4 vCPUs (AMD EPYC).", "Together these used 3.7 vCPU-minutes."]}}